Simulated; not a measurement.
{"formula": "ZnAl2S4", "space_group": "Fd-3m", "property": "large polarons", "method": {"name": "r²SCAN, by Fröhlich's model and Feynman's solution of it, from the band masses, the Born charges and the vibrations at Γ", "program": "dft", "known_error": "In our tests on six simple semiconductors and halides, the electrons' coupling lay within 20% of the value that follows from measurements in five (listed by Devreese, arXiv:cond-mat/0004497) and was half of it in CuCl (whose measured phonon we took from memory), and holes, edges of d or f bands and compounds of Pb, Bi or Po weren't tested."}, "notes": ["Masses are in electron masses, at the polar phonons' energy from each band edge, and α is the Fröhlich coupling. The model leaves out short-range forces, which can trap a carrier whatever its α.", "Here k is in the reciprocal vectors of the cell that is given.", "The remaining notes are on the crystal's structure and ground state.", "The gap in r²SCAN is typically 20 to 30% too narrow, by our tests."], "values": {"electron_frohlich_coupling": 0.814, "electron_polaron_binding_meV": 44, "electron_polaron_mass_m_e": 0.5, "hole_frohlich_coupling": null, "hole_polaron_binding_meV": null, "hole_polaron_mass_m_e": null, "mean_longitudinal_polar_phonon_meV": 53}, "structure": {"origin_choice": 2, "cell": {"a": 10.016}, "sites": [["Zn", "8a", 0.125, 0.125, 0.125], ["Al", "16d", 0.5, 0.5, 0.5], ["S", "32e", 0.2593, 0.2593, 0.2593]], "relaxed_in": "r²SCAN", "starting_structure": "a measured one from the Crystallography Open Database"}, "ground_state": {"method": "r²SCAN", "program": "dft", "energy_above_hull_meV_per_atom": 0, "magnetic_order": "none"}, "notes_on_the_results": {"notes": ["ε∞ is 5.81 and ε₀ is 10.6, and 1/ε∞ − 1/ε₀, as a mean over directions, is 0.0775. The longitudinal polar modes that screen most lie between 49 and 59 meV.", "Electrons, at Γ: the conductivity mass is 0.44, and α uses ⟨√m⟩² = 0.42, over 3 bands. Summed over the polar modes, α is 0.81, and with a mean phonon of 53 meV the length √(ħ/2mω) is 13.0 Å. The polaron is bound by 43.6 meV, and its mass is 0.50.", "Holes, at a point near k = (0.33, 0.33, 0): the conductivity mass is 0.78, and α uses ⟨√m⟩² = 0.91. Summed over the polar modes, α is 1.19, and with a mean phonon of 53 meV the length √(ħ/2mω) is 8.9 Å. The polaron is bound by 64.3 meV, and its mass is 1.1. With the band's anisotropy, the coupling adds to the polaron's mass, to first order, as α = 1.70 would in a round band. By direction and band, the masses run from about 0.29 to 5.2 or more, so one mass stands for them only roughly. The conductivity mass and the polaron's mass are unsure, since they depend on how the band is interpolated and averaged between the calculated directions. The band is no ellipsoid, and by a rough estimate its warping could change the polaron's mass by a tenth to a fifth. None of these numbers for the holes counts as a value, since in r²SCAN another valley at Γ, or a flat stretch of the band, lies within 0.05 eV of their edge, and the model leaves that out.", "Each band within 0.12 eV of an edge is calculated out to 0.4 Å⁻¹ from it, and interpolated smoothly between the calculated directions. The conductivity mass is from the carriers' mean squared speed in those bands, by Boltzmann's weights. Their kT is set to two fifths of the phonons' energy, so that a parabolic band's current would be carried at that energy.", "For the coupling and the range of masses, a band is taken as a parabola in each direction, which understates α and the polaron's mass where it flattens further out. Where it doesn't reach the phonons' energy, the parabola is fitted where it comes nearest to that, and is rough. In the coupling, a split-off band counts by its Boltzmann factor at 300 K, or is left out if it's over 0.04 eV away and flat in some direction. A polaron's mass is the conductivity mass times the factor that Feynman's whole solution gives for the ellipsoid that best fits its band."]}, "run_times": {"this_property": ["r²SCAN DFPT Γ-point phonons, permittivity and Born charges with their ground state (14 atoms, 4×4×4 k-mesh, 4×4×4 k-mesh for the field's response in a reduced basis): 2.1 min on 16 vCPUs (Intel Xeon).", "r²SCAN single point with band energies, 4 runs (14 atoms, 4×4×4 k-mesh): from 4 s (bands at 1 k-point) to 8 s (bands at 49 k-points) on 4 vCPUs, summing to 21 s.", "r²SCAN single point with band energies (14 atoms, 4×4×4 k-mesh, bands at 106 k-points): 6 s on 16 vCPUs (AMD EPYC).", "Together these used 37 vCPU-minutes."]}}